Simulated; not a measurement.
{"formula": "Ba2LaBiO6", "space_group": "C2/m", "property": "point defect", "of": {"defect": "Y on Ba's site"}, "method": {"name": "r²SCAN supercell at one k-point, searched from several starting structures in PBEsol, relaxed in VASP, given its energies by single points in our DFT code, corrected for its size, and set against HSE06's band edges", "program": "VASP 6.6.1 for the supercells' structures, with our DFT code for their energies, our DFT code for the band edges and the permittivity, and pydefect 0.10.1 for the correction", "known_error": "Twenty donors' levels were 0.15 eV from measured ones on average, but the seven deeper than 0.1 eV were 0.4 off and the worst 1.4; formation energies were 0.5 eV off for Schottky and Frenkel pairs, nearly all in halides, and a like calculation of neutral oxygen vacancies was 0.8 eV off. All those tests but the oxygen vacancies' had VASP's energies for the supercells, and not our DFT code's. The cells weren't relaxed again in our DFT code, which would usually change the energies only slightly."}, "notes": ["Charges from +1 to −1 were calculated, in a supercell of 60 atoms whose images lie 10.7 Å apart. There, at one mean-value k-point, away from Γ, VASP relaxed nine defect structures with PBEsol, and then, with r²SCAN, the best at each charge that the defect held. A relaxation stops, often at its first step in the second functional, once it is predicted to gain under 4 meV more in the first or 8 meV in the second, and that gain is counted. One that runs out of steps may have up to 50 meV left. The size correction (after Kumagai and Oba) uses a static permittivity of 19 to 29 by axis.", "The remaining notes are on the crystal's structure and ground state.", "The gap in r²SCAN is typically 20 to 30% too narrow, by our tests."], "caution": "Some of these results are doubtful; see the notes after them.", "values": {"host_band_gap_eV": 3.5, "stable_charges": null, "transition_levels": [{"charges": "+1/0", "above_valence_band_eV": null, "below_conduction_band_eV": null}], "formation_energy_with_fermi_level_at_valence_band_top_eV": {"+1": -0.23, "0": null}, "formation_energy_with_fermi_level_in_mid_gap_eV": 1.52, "growth_for_these_energies": {"favours_the_defect": "most", "chemical_potentials_from_elements_at_0_K_eV": {"Y": -8.21, "Ba": -4.98}, "in_equilibrium_with": ["solid La₂O₃ from the Materials Project", "solid La₃Bi₅O₁₂ (structure by analogy)", "solid Ba₂YBiO₆ from the Materials Project"]}}, "structure": {"cell": {"a": 10.715, "b": 6.205, "c": 6.27, "beta": 125.11}, "sites": [["Ba", "4i", 0.2475, 0, 0.739], ["La", "2a", 0, 0, 0], ["Bi", "2d", 0, 0.5, 0.5], ["O", "4i", 0.266, 0, 0.1887], ["O", "8j", 0.043, 0.2613, 0.3099]], "relaxed_in": "r²SCAN", "starting_structure": "a calculated one from the Materials Project"}, "ground_state": {"method": "r²SCAN", "program": "our DFT code", "energy_above_hull_meV_per_atom": 0, "magnetic_order": "none"}, "notes_on_the_results": {"notes": ["Aligned by the mean electrostatic potential, HSE06's valence-band top lies 0.64 eV below r²SCAN's, and its conduction-band bottom 0.26 eV above r²SCAN's, whose gap is 2.59 eV with the supercell's settings. These values leave out spin–orbit coupling, which narrows the ground state's gap by 0.03 eV. Unless it is said below, a deep level stays put while those edges move, so its depth changes by that edge's shift.", "The formation energies and levels are from single points in our DFT code with r²SCAN, at the same k-point, on the structures that VASP relaxed: the perfect cell's and the defect's at charges of +1, 0 and −1. The elements' energies are our DFT code's too, as the chemical potentials are. The structures, the spins, the orbitals that decide which states count and the trapped electron's binding are VASP's. So are r²SCAN's own gap and band edges above.", "The level (+1/0) isn't settled: at a charge of 0, the search for a trapped electron found only one that has at most a quarter of its orbital on any one atom, and whose depth this method can't give. Such a carrier can still be a small polaron that one atom shares with its neighbours. By r²SCAN or r²SCAN+rVV10, with the self-interaction taken out, most that we examined had over two thirds of their orbital on seven atoms.", "At a charge of +1, it has 6 O at 2.31 to 3.34 Å, where Ba had 7 O at 2.71 to 3.15 Å (of which 1 O is now 3.40 Å away). At a charge of −1, it has 5 O at 2.19 to 2.37 Å, where Ba had 7 O at 2.71 to 3.15 Å (of which 2 O are now 3.48 Å away).", "These further numbers aren't settled. A state at a charge of 0 isn't counted, since a carrier might trap itself more deeply. If it is counted, then by r²SCAN's own states, at +1, 0 and −1, the metastable (+1/0) lies 0.61 eV below the conduction-band bottom. At a charge of 0 the search for a trapped electron found one that is bound by 0.92 eV, but only 22% of it lies on its leading atom. The distortion that traps the electron costs 0.90 eV, so that its light would peak at 1.68 eV.", "At a charge of −1, but for the move of the conduction-band bottom to HSE06's, electrons are bound hardly more deeply than in the perfect crystal, if at all, and may lie on the host. So that charge isn't counted. Whether a charge more negative than 0 is stable isn't known, since that turns on an energy that this method can't give.", "These numbers aren't settled, and are only for information. The charges that came out stable are +1 and −1. With the Fermi level at the valence-band top, the formation energy came out at 3.25 eV or less at a charge of 0 and 5.24 eV at −1. A bound isn't a run's energy, but that of the next charge with a weakly bound carrier added. Counted from the valence-band top, the runs put the level (+1/−1) at 2.73 eV.", "O₂ is taken as no richer than at 1000 K and 1 bar, and all else is at 0 K. With the Fermi level less than 0.23 eV above the valence-band top its energy is below zero, so it would form until it had pushed the Fermi level back.", "This Y has its usual valence at a charge of +1, so at −1 the last electrons may be trapped on the host's atoms beside it. Places off the site weren't searched at a charge of +1, and so small an ion may lie lower at one. Only the nearest neighbours are listed, so longer bonds may be left out. Where Y has a partly filled d shell, its levels are less sure, since r²SCAN misplaces such a shell. In such a compound of Bi, HSE06's gap may be too wide as well as too narrow, and the levels' depths err with it. The edges' error also passes into the formation energies of charged states, and of those with a shallow or localised carrier."]}, "run_times": {"this_property": ["Our DFT code, r²SCAN single point, 5 runs: from 8 s (10 atoms, 60 k-points) to 82 s (60 atoms, 1 k-point, spin-polarised) on 4 vCPUs, summing to 4.5 min.", "Our DFT code, HSE06 single point with band energies (10 atoms, 60 k-points, bands at 6 k-points): 86 s on 16 vCPUs (AMD EPYC).", "Our DFT code, r²SCAN single point with band energies (10 atoms, 5×5×5 k-mesh, bands at 4 k-points): 12 s on 4 vCPUs (AMD EPYC).", "Our DFT code, r²SCAN DFPT Γ-point phonons, permittivity and Born charges with their ground state (10 atoms, 96 k-points, further k-points of its own for the field's response): 30 s on 16 vCPUs (AMD EPYC).", "pydefect, finite-size charge corrections, 16 runs: 2 to 3 s each on 4 vCPUs, summing to 35 s.", "Its runs, timed or not, include those on the perfect crystal, and any on an element, but not those behind its hull of competing phases."]}}